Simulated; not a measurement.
{"material": "Au₃Cu on 6H-SiC(000-1)", "family": "contacts to silicon carbide", "design": {"semiconductor": "6H-SiC", "face": "(000-1)", "contact": "Au3Cu"}, "name": "Au₃Cu on 6H-SiC(000-1)", "semiconductor": "6H-SiC", "semiconductor_face": "(000-1)", "contact": "Au3Cu", "contact_structure": "relaxed from COD 1510492", "contact_space_group": "Pm-3m", "spin": "none, so any magnetic order is left out", "terminating_element": null, "segregated_element": null, "method": "Periodic cells of alternating semiconductor and contact, each with two interfaces and its own orientation of the contact, which takes the strain. The learned potential PET-MAD chose each cell's endings and arrangement. Our DFT code then relaxed all but the semiconductor's middle in r²SCAN (PAW, 480 eV). A barrier joins r²SCAN's Fermi level to the bulk's HSE06 band edges through the electrostatic potential in that middle, with spin–orbit coupling in the valence edge. It is the named face's, and the interface energy is the mean of that face's and the opposite one's. The interface energy is against the bulk semiconductor and the strained contact, whose strain energy is the learned potential's, at the chemical potentials given, which are in the middle of any range that is left free, and against the pure element for any added atoms. That with no reservoir has each cell at the potentials that favour it least, of those that the two crystals allow. A relaxation has settled once its forces are under 0.12 eV/Å and the next step promises under 0.03 eV, or once they are under 0.35 eV/Å and two steps have gained under 0.03 eV.", "check_against_measurements": {"summary": "This method failed its comparison with measurements on such contacts. Against 8 published barriers of cleanly laid or reacted contacts on bare 6H-SiC, it was 0.39 eV off (root mean square), and 0.18 eV too high on average. Seven more, on oxygen-covered 3C-SiC, were 0.71 eV too low. Over all 15, the difference between two contacts was 0.51 eV off, which is worse than the 0.41 eV of predicting none, and had the right sign in only 12 of 23 pairs that differ by 0.2 eV or more. Most compounds, and interface energies, are unchecked. The calculated gaps are 0.11 to 0.14 eV under the measured ones in Hara's thesis (Kyoto University). So these values are this method's, and aren't known to be a real contact's.", "properties": {}}, "notes": ["on this polar face the barrier is rough, as the potential's slope in the semiconductor's middle is followed in a straight line to the face", "every interface is clean and at 0 K; the search lets the outer 3 to 4 Å of each crystal mix, which for a reactive metal can take up most or all of the contact, as that may be only 11 Å thick", "the search is short and can miss the lowest arrangement, and the barriers have no image lowering or band bending", "the k-mesh is shifted to leave out the zone's centre, so states at a band's very edge aren't sampled; a negative barrier means that the Fermi level lies in the band, and its size is rough", "VASP supplied the band edges' small steps from the k-mesh to the true extrema, and the spin–orbit shift", "the search could add or remove outer atoms, so the element that meets the contact needn't be the one that usually ends this face"], "caution": "Some of these results are doubtful; see the notes after them.", "electron_barrier_eV": 1.29, "hole_barrier_eV": 1.62, "hse06_band_gap_eV": 2.91, "interface_energy_J_per_m2": 1.26, "interface_energy_with_no_reservoir_J_per_m2": 1.54, "values_are": "means over the cells", "cells_without_a_result": 0, "barrier_standard_error_eV": 0.29, "barrier_standard_error_is": "from these cells' scatter", "chemical_potentials_against_the_elements_eV": {"Si": -0.36, "C": -0.36, "Au": -0.01, "Cu": -0.05}, "cells": [{"contact_face": "(100)", "contact_strains_percent": [-2.4, -6.0], "area_angstrom2": 73.8, "formula": "C72Au52Cu16Si81", "electron_barrier_eV": 0.72, "hole_barrier_eV": 2.19, "interface_energy_J_per_m2": 1.45, "rough_electron_barrier_at_the_opposite_face_eV": 1.35, "k_mesh": [6, 2, 1], "largest_force_eV_per_angstrom": 0.24, "relaxation_settled": true, "thickest_mixed_layer_angstrom": 0.0, "contact_atoms": 68, "contact_atoms_over_3.6_angstrom_from_the_semiconductors": 49, "structure_from_the_learned_potential": {"lattice_angstrom": [[4.615, 2.664, 0.0], [-9.23, 10.658, 0.0], [-2.243, 3.659, 37.274]], "species": ["Cu", "Cu", "Cu", "Cu", "Cu", "Au", "Au", "Au", "Au", "Au", "Cu", "Au", "Au", "Au", "Au", "Au", "Au", "Au", "Au", "Au", "Si", "Si", "Si", "Si", "Si", "Si", "Si", "Si", "Si", "C", "C", "C", "C", "C", "C", "C", "C", "C", "Si", "Si", "Si", "Si", "Si", "Si", "Si", "Si", "Si", "C", "C", "C", "C", "C", "C", "C", "C", "C", "Si", "Si", "Si", "Si", "Si", "Si", "Si", "Si", "Si", "C", "C", "C", "C", "C", "C", "C", "C", "C", "Si", "Si", "Si", "Si", "Si", "Si", "Si", "Si", "Si", "C", "C", "C", "C", "C", "C", "C", "C", "C", "Si", "Si", "Si", "Si", "Si", "Si", "Si", "Si", "Si", "C", "C", "C", "C", "C", "C", "C", "C", "C", "Si", "Si", "Si", "Si", "Si", "Si", "Si", "Si", "Si", "C", "C", "C", "C", "C", "C", "C", "C", "C", "Si", "Si", "Si", "Si", "Si", "Si", "Si", "Si", "Si", "C", "C", "C", "C", "C", "C", "C", "C", "C", "Si", "Si", "Si", "Si", "Si", "Si", "Si", "Si", "Si", "C", "C", "C", "C", "C", "C", "C", "C", "C", "Si", "Si", "Si", "Si", "Si", "Si", "Si", "Si", "Si", "Au", "Au", "Au", "Au", "Au", "Au", "Au", "Au", "Au", "Au", "Au", "Au", "Cu", "Au", "Cu", "Cu", "Cu", "Cu", "Au", "Au", "Au", "Au", "Au", "Au", "Au", "Au", "Au", "Au", "Cu", "Au", "Cu", "Au", "Cu", "Au", "Cu", "Au", "Cu", "Au", "Au", "Au", "Au", "Au", "Au", "Au", "Au", "Au", "Au", "Au"], "cartesian_positions_angstrom": [[3.85, 3.092, -15.127], [0.118, 4.142, -15.097], [-6.278, 10.054, -15.121], [-2.606, 8.954, -15.082], [-3.565, 5.252, -15.052], [-1.26, 6.55, -15.014], [-4.917, 7.66, -15.02], [-3.972, 11.373, -14.975], [-2.184, 2.816, -14.951], [1.542, 1.759, -14.961], [-0.772, 8.432, -13.152], [-3.083, 7.124, -12.865], [-1.461, 4.662, -12.82], [-4.74, 9.562, -12.825], [-5.767, 12.303, -12.804], [-0.39, 1.914, -12.8], [-7.732, 10.391, -12.785], [1.585, 3.797, -12.774], [0.613, 6.415, -12.738], [-2.182, 10.43, -12.746], [-3.073, 7.111, -10.438], [0.013, 7.076, -10.428], [-1.577, 9.792, -10.427], [-1.534, 4.446, -10.39], [-7.69, 9.796, -10.394], [-4.615, 9.762, -10.391], [-6.133, 12.434, -10.386], [-0.02, 1.792, -10.383], [1.542, 4.404, -10.382], [-4.631, 6.214, -9.833], [-1.539, 6.223, -9.777], [1.551, 6.198, -9.764], [1.536, 0.915, -9.765], [-4.599, 11.543, -9.764], [-3.081, 8.878, -9.764], [-6.16, 8.897, -9.754], [-0.008, 3.56, -9.741], [3.084, 3.543, -9.738], [-4.62, 6.218, -7.906], [-1.537, 6.223, -7.881], [-3.074, 8.881, -7.874], [1.54, 6.215, -7.866], [-4.609, 11.546, -7.864], [-6.154, 8.884, -7.863], [1.539, 0.896, -7.861], [-0.002, 3.558, -7.851], [3.079, 3.553, -7.849], [-3.081, 5.334, -7.269], [-4.614, 7.989, -7.261], [-1.534, 7.996, -7.26], [-6.152, 10.663, -7.248], [-0.002, 5.336, -7.247], [-3.075, 10.656, -7.247], [-4.609, 13.322, -7.244], [-1.538, 2.666, -7.238], [1.537, 2.669, -7.238], [-6.151, 10.66, -5.349], [-4.614, 7.99, -5.357], [-3.074, 10.657, -5.35], [-3.078, 5.332, -5.36], [-1.536, 7.996, -5.358], [-1.538, 2.668, -5.344], [-0.001, 5.332, -5.35], [0.003, -0.0, -5.346], [1.54, 2.666, -5.343], [1.54, 0.888, -4.718], [-6.151, 8.882, -4.722], [-4.612, 11.546, -4.719], [-4.614, 6.216, -4.724], [-3.076, 8.88, -4.724], [1.537, 6.221, -4.722], [-1.54, 6.219, -4.725], [3.079, 3.554, -4.718], [0.001, 3.555, -4.718], [1.538, 0.888, -2.831], [-6.153, 8.882, -2.831], [-4.615, 11.546, -2.831], [-4.615, 6.217, -2.831], [-3.077, 8.882, -2.831], [1.538, 6.217, -2.831], [-1.538, 6.217, -2.831], [3.077, 3.553, -2.831], [0.0, 3.553, -2.831], [0.0, 1.776, -2.204], [-7.692, 9.77, -2.204], [-6.153, 12.434, -2.204], [-1.538, 9.77, -2.204], [-4.615, 9.77, -2.204], [0.0, 7.105, -2.204], [-3.077, 7.105, -2.204], [1.538, 4.441, -2.204], [-1.538, 4.441, -2.204], [0.0, 1.776, -0.317], [-7.692, 9.77, -0.317], [-6.153, 12.434, -0.317], [-1.538, 9.77, -0.317], [-4.615, 9.77, -0.317], [0.0, 7.105, -0.317], [-3.077, 7.105, -0.317], [1.538, 4.441, -0.317], [-1.538, 4.441, -0.317], [-6.153, 10.658, 0.307], [-4.615, 7.993, 0.307], [-3.077, 10.658, 0.307], [-3.077, 5.329, 0.307], [-1.538, 7.993, 0.307], [-1.538, 2.664, 0.307], [0.0, 5.329, 0.307], [0.0, 0.0, 0.307], [1.538, 2.664, 0.307], [-6.153, 10.658, 2.2], [-4.615, 7.993, 2.2], [-3.077, 10.658, 2.2], [-3.077, 5.329, 2.2], [-1.538, 7.993, 2.2], [-1.538, 2.664, 2.2], [0.0, 5.329, 2.2], [0.0, 0.0, 2.2], [1.538, 2.664, 2.2], [0.0, 1.776, 2.831], [-7.692, 9.77, 2.831], [-6.153, 12.434, 2.831], [-1.538, 9.77, 2.831], [-4.615, 9.77, 2.831], [0.0, 7.105, 2.831], [-3.077, 7.105, 2.831], [1.538, 4.441, 2.831], [-1.538, 4.441, 2.831], [-0.0, 1.776, 4.704], [-7.688, 9.764, 4.714], [-6.153, 12.432, 4.708], [-1.531, 9.77, 4.719], [-4.616, 9.766, 4.713], [-0.002, 7.107, 4.719], [-3.079, 7.101, 4.716], [1.537, 4.439, 4.705], [-1.54, 4.44, 4.714], [1.535, 0.884, 5.336], [-6.149, 8.878, 5.371], [-4.611, 11.54, 5.345], [-4.614, 6.216, 5.38], [-3.072, 8.879, 5.336], [1.534, 6.213, 5.345], [-1.541, 6.22, 5.357], [3.076, 3.554, 5.331], [-0.0, 3.552, 5.338], [-3.069, 8.881, 7.204], [3.072, 3.552, 7.205], [1.526, 0.888, 7.214], [-0.002, 3.546, 7.216], [-4.616, 11.542, 7.225], [1.534, 6.202, 7.227], [-1.539, 6.215, 7.243], [-6.148, 8.882, 7.268], [-4.606, 6.215, 7.281], [1.533, 2.668, 7.83], [-6.163, 10.661, 7.85], [4.607, 2.664, 7.835], [-1.537, 2.652, 7.843], [-0.003, 5.318, 7.858], [-3.071, 5.311, 7.874], [-3.075, 10.652, 7.87], [-4.595, 8.002, 7.896], [-1.539, 7.996, 7.894], [-6.281, 11.061, 9.687], [1.834, 2.526, 9.685], [4.266, 2.532, 9.688], [-2.782, 5.004, 9.717], [-0.297, 5.112, 9.714], [-1.533, 2.951, 9.709], [-4.235, 8.239, 9.744], [-3.14, 10.367, 9.74], [-1.772, 8.138, 9.774], [-7.798, 9.724, 11.131], [1.521, 4.43, 11.228], [0.066, 1.824, 11.214], [-0.032, 7.025, 11.242], [-5.845, 7.365, 11.292], [-2.936, 6.709, 11.42], [-5.003, 10.126, 11.541], [3.54, 2.295, 12.611], [-0.6, 4.795, 13.163], [-3.028, 9.06, 13.222], [-1.539, 2.15, 13.554], [-7.307, 11.005, 13.596], [-3.984, 11.365, 13.634], [-4.491, 6.458, 13.651], [-1.518, 7.068, 13.625], [-3.283, 4.116, 13.627], [1.088, 2.877, 13.541], [-5.898, 8.757, 13.709], [-2.577, 5.979, 15.777], [-1.199, 3.639, 15.852], [1.158, 4.857, 15.69], [2.649, 2.506, 15.681], [-5.348, 10.715, 15.772], [-4.03, 8.329, 15.84], [-1.709, 9.629, 15.78], [-0.224, 7.245, 15.89], [0.276, 1.272, 15.758], [-7.665, 9.407, 15.939], [-3.013, 4.093, 17.979], [-0.701, 5.418, 17.959], [0.687, 3.059, 17.924], [3.002, 4.343, 17.904], [-5.815, 8.875, 17.988], [-3.493, 10.17, 17.968], [-2.118, 7.794, 17.962], [-4.439, 6.488, 17.988], [-4.839, 12.65, 17.936], [-7.148, 11.358, 17.939], [-2.575, 5.928, 20.119], [-1.135, 3.559, 20.084], [1.162, 4.916, 20.088], [2.539, 2.521, 20.087], [-5.327, 10.759, 20.081], [-3.956, 8.335, 20.121], [-1.653, 9.686, 20.136], [-0.284, 7.282, 20.112], [0.234, 1.173, 20.089], [-7.636, 9.429, 20.069]]}, "structure_relaxed_in_r2scan": {"lattice_angstrom": [[4.615, 2.664, 0.0], [-9.23, 10.658, 0.0], [-2.258, 3.726, 37.132]], "species": ["Cu", "Cu", "Cu", "Cu", "Cu", "Au", "Au", "Au", "Au", "Au", "Cu", "Au", "Au", "Au", "Au", "Au", "Au", "Au", "Au", "Au", "Si", "Si", "Si", "Si", "Si", "Si", "Si", "Si", "Si", "C", "C", "C", "C", "C", "C", "C", "C", "C", "Si", "Si", "Si", "Si", "Si", "Si", "Si", "Si", "Si", "C", "C", "C", "C", "C", "C", "C", "C", "C", "Si", "Si", "Si", "Si", "Si", "Si", "Si", "Si", "Si", "C", "C", "C", "C", "C", "C", "C", "C", "C", "Si", "Si", "Si", "Si", "Si", "Si", "Si", "Si", "Si", "C", "C", "C", "C", "C", "C", "C", "C", "C", "Si", "Si", "Si", "Si", "Si", "Si", "Si", "Si", "Si", "C", "C", "C", "C", "C", "C", "C", "C", "C", "Si", "Si", "Si", "Si", "Si", "Si", "Si", "Si", "Si", "C", "C", "C", "C", "C", "C", "C", "C", "C", "Si", "Si", "Si", "Si", "Si", "Si", "Si", "Si", "Si", "C", "C", "C", "C", "C", "C", "C", "C", "C", "Si", "Si", "Si", "Si", "Si", "Si", "Si", "Si", "Si", "C", "C", "C", "C", "C", "C", "C", "C", "C", "Si", "Si", "Si", "Si", "Si", "Si", "Si", "Si", "Si", "Au", "Au", "Au", "Au", "Au", "Au", "Au", "Au", "Au", "Au", "Au", "Au", "Cu", "Au", "Cu", "Cu", "Cu", "Cu", "Au", "Au", "Au", "Au", "Au", "Au", "Au", "Au", "Au", "Au", "Cu", "Au", "Cu", "Au", "Cu", "Au", "Cu", "Au", "Cu", "Au", "Au", "Au", "Au", "Au", "Au", "Au", "Au", "Au", "Au", "Au"], "cartesian_positions_angstrom": [[3.843, 3.08, -15.074], [0.095, 4.146, -15.058], [-6.293, 10.059, -15.075], [-2.614, 8.926, -15.017], [-3.552, 5.275, -14.976], [-1.234, 6.56, -14.931], [-4.951, 7.652, -14.927], [-3.963, 11.344, -14.902], [-2.212, 2.824, -14.878], [1.515, 1.766, -14.891], [-0.767, 8.44, -13.046], [-3.083, 7.122, -12.832], [-1.427, 4.624, -12.791], [-4.789, 9.572, -12.79], [-5.799, 12.303, -12.765], [-0.398, 1.892, -12.752], [-7.754, 10.383, -12.757], [1.565, 3.796, -12.73], [0.624, 6.423, -12.697], [-2.222, 10.406, -12.69], [-3.07, 7.114, -10.438], [0.008, 7.08, -10.431], [-1.575, 9.788, -10.424], [-1.531, 4.444, -10.394], [-7.692, 9.788, -10.397], [-4.611, 9.766, -10.396], [-6.138, 12.434, -10.381], [-0.012, 1.793, -10.376], [1.543, 4.411, -10.38], [-4.626, 6.216, -9.829], [-1.54, 6.222, -9.773], [1.553, 6.198, -9.76], [1.537, 0.911, -9.756], [-4.601, 11.542, -9.758], [-3.08, 8.875, -9.756], [-6.158, 8.897, -9.749], [-0.004, 3.56, -9.73], [3.087, 3.543, -9.73], [-4.621, 6.216, -7.907], [-1.539, 6.222, -7.885], [-3.076, 8.877, -7.876], [1.542, 6.21, -7.869], [-4.608, 11.543, -7.867], [-6.155, 8.885, -7.866], [1.538, 0.898, -7.863], [-0.002, 3.558, -7.852], [3.081, 3.55, -7.85], [-3.08, 5.33, -7.263], [-4.616, 7.988, -7.254], [-1.536, 7.994, -7.251], [-6.152, 10.663, -7.241], [-0.003, 5.335, -7.239], [-3.074, 10.654, -7.239], [-4.609, 13.32, -7.236], [-1.537, 2.663, -7.23], [1.538, 2.669, -7.228], [-6.152, 10.659, -5.35], [-4.615, 7.99, -5.358], [-3.075, 10.656, -5.35], [-3.079, 5.332, -5.361], [-1.536, 7.994, -5.358], [-1.539, 2.666, -5.344], [-0.002, 5.333, -5.35], [0.003, -0.002, -5.346], [1.538, 2.666, -5.342], [1.54, 0.888, -4.713], [-6.152, 8.881, -4.718], [-4.613, 11.545, -4.714], [-4.615, 6.217, -4.719], [-3.077, 8.879, -4.719], [1.537, 6.22, -4.717], [-1.541, 6.218, -4.72], [3.079, 3.552, -4.712], [-0.0, 3.555, -4.713], [1.538, 0.888, -2.831], [-6.153, 8.882, -2.831], [-4.615, 11.546, -2.831], [-4.615, 6.217, -2.831], [-3.077, 8.882, -2.831], [1.538, 6.217, -2.831], [-1.538, 6.217, -2.831], [3.077, 3.553, -2.831], [0.0, 3.553, -2.831], [0.0, 1.776, -2.204], [-7.692, 9.77, -2.204], [-6.153, 12.434, -2.204], [-1.538, 9.77, -2.204], [-4.615, 9.77, -2.204], [0.0, 7.105, -2.204], [-3.077, 7.105, -2.204], [1.538, 4.441, -2.204], [-1.538, 4.441, -2.204], [0.0, 1.776, -0.317], [-7.692, 9.77, -0.317], [-6.153, 12.434, -0.317], [-1.538, 9.77, -0.317], [-4.615, 9.77, -0.317], [0.0, 7.105, -0.317], [-3.077, 7.105, -0.317], [1.538, 4.441, -0.317], [-1.538, 4.441, -0.317], [-6.153, 10.658, 0.307], [-4.615, 7.993, 0.307], [-3.077, 10.658, 0.307], [-3.077, 5.329, 0.307], [-1.538, 7.993, 0.307], [-1.538, 2.664, 0.307], [0.0, 5.329, 0.307], [0.0, 0.0, 0.307], [1.538, 2.664, 0.307], [-6.153, 10.658, 2.2], [-4.615, 7.993, 2.2], [-3.077, 10.658, 2.2], [-3.077, 5.329, 2.2], [-1.538, 7.993, 2.2], [-1.538, 2.664, 2.2], [0.0, 5.329, 2.2], [0.0, 0.0, 2.2], [1.538, 2.664, 2.2], [0.0, 1.776, 2.831], [-7.692, 9.77, 2.831], [-6.153, 12.434, 2.831], [-1.538, 9.77, 2.831], [-4.615, 9.77, 2.831], [0.0, 7.105, 2.831], [-3.077, 7.105, 2.831], [1.538, 4.441, 2.831], [-1.538, 4.441, 2.831], [0.002, 1.776, 4.707], [-7.69, 9.763, 4.718], [-6.153, 12.433, 4.711], [-1.534, 9.766, 4.722], [-4.621, 9.765, 4.719], [-0.004, 7.102, 4.722], [-3.081, 7.094, 4.722], [1.538, 4.439, 4.706], [-1.538, 4.437, 4.719], [1.54, 0.884, 5.33], [-6.155, 8.873, 5.368], [-4.617, 11.541, 5.349], [-4.62, 6.209, 5.374], [-3.076, 8.874, 5.333], [1.534, 6.211, 5.337], [-1.542, 6.214, 5.365], [3.078, 3.556, 5.326], [0.005, 3.55, 5.338], [-3.08, 8.869, 7.202], [3.077, 3.563, 7.202], [1.535, 0.89, 7.208], [0.013, 3.538, 7.222], [-4.62, 11.546, 7.237], [1.538, 6.196, 7.218], [-1.54, 6.205, 7.26], [-6.156, 8.872, 7.271], [-4.615, 6.201, 7.279], [1.554, 2.663, 7.83], [-6.164, 10.652, 7.862], [4.613, 2.678, 7.828], [-1.53, 2.662, 7.835], [0.008, 5.313, 7.866], [-3.08, 5.3, 7.871], [-3.089, 10.639, 7.866], [-4.604, 7.984, 7.874], [-1.551, 7.987, 7.905], [-6.368, 10.985, 9.709], [1.911, 2.5, 9.684], [4.293, 2.689, 9.682], [-2.899, 4.928, 9.711], [-0.19, 5.075, 9.735], [-1.542, 2.988, 9.706], [-4.276, 8.205, 9.725], [-3.225, 10.324, 9.724], [-1.795, 8.122, 9.789], [-7.908, 9.656, 11.087], [1.61, 4.394, 11.248], [0.104, 1.893, 11.233], [-0.102, 6.972, 11.266], [-5.944, 7.387, 11.261], [-2.978, 6.657, 11.362], [-5.086, 10.181, 11.604], [3.796, 2.365, 12.949], [-0.417, 4.855, 13.226], [-3.116, 8.917, 13.151], [-1.485, 2.284, 13.538], [-7.278, 11.044, 13.504], [-3.688, 11.288, 13.614], [-4.583, 6.45, 13.614], [-1.549, 7.016, 13.587], [-3.177, 4.266, 13.648], [1.22, 2.898, 13.526], [-5.816, 8.816, 13.757], [-2.628, 6.077, 15.774], [-1.234, 3.73, 15.873], [1.166, 4.89, 15.658], [2.752, 2.615, 15.69], [-5.301, 10.823, 15.624], [-4.13, 8.374, 15.85], [-1.804, 9.657, 15.7], [-0.245, 7.285, 15.852], [0.362, 1.423, 15.747], [-7.624, 9.526, 15.959], [-3.024, 4.162, 17.954], [-0.715, 5.51, 17.941], [0.662, 3.127, 17.898], [2.972, 4.417, 17.882], [-5.848, 8.926, 17.972], [-3.553, 10.244, 17.915], [-2.185, 7.85, 17.91], [-4.502, 6.516, 17.95], [-4.787, 12.771, 17.901], [-7.063, 11.462, 17.904], [-2.608, 6.004, 20.067], [-1.167, 3.626, 20.04], [1.135, 4.973, 20.055], [2.539, 2.593, 20.062], [-5.335, 10.827, 20.074], [-4.002, 8.396, 20.07], [-1.7, 9.744, 20.062], [-0.305, 7.347, 20.09], [0.232, 1.25, 20.018], [-7.648, 9.505, 20.005]]}}, {"contact_face": "(110)", "contact_strains_percent": [2.3, -6.0], "area_angstrom2": 65.6, "formula": "C64Au41Cu13Si70", "electron_barrier_eV": 1.44, "hole_barrier_eV": 1.47, "interface_energy_J_per_m2": 1.48, "rough_electron_barrier_at_the_opposite_face_eV": 1.5, "k_mesh": [6, 2, 1], "largest_force_eV_per_angstrom": 0.311, "relaxation_settled": true, "thickest_mixed_layer_angstrom": 0.0, "contact_atoms": 54, "contact_atoms_over_3.6_angstrom_from_the_semiconductors": 36, "structure_from_the_learned_potential": {"lattice_angstrom": [[4.615, 2.664, 0.0], [-6.153, 10.658, 0.0], [-1.706, -0.072, 35.764]], "species": ["Au", "Au", "Au", "Au", "Au", "Au", "Cu", "Cu", "Cu", "Cu", "Au", "Au", "Au", "Au", "Au", "Au", "Au", "Au", "Si", "Si", "Si", "Si", "Si", "Si", "Si", "Si", "C", "C", "C", "C", "C", "C", "C", "C", "Si", "Si", "Si", "Si", "Si", "Si", "Si", "Si", "C", "C", "C", "C", "C", "C", "C", "C", "Si", "Si", "Si", "Si", "Si", "Si", "Si", "Si", "C", "C", "C", "C", "C", "C", "C", "C", "Si", "Si", "Si", "Si", "Si", "Si", "Si", "Si", "C", "C", "C", "C", "C", "C", "C", "C", "Si", "Si", "Si", "Si", "Si", "Si", "Si", "Si", "C", "C", "C", "C", "C", "C", "C", "C", "Si", "Si", "Si", "Si", "Si", "Si", "Si", "Si", "C", "C", "C", "C", "C", "C", "C", "C", "Si", "Si", "Si", "Si", "Si", "Si", "Si", "Si", "C", "C", "C", "C", "C", "C", "C", "C", "Si", "Si", "Si", "Si", "Si", "Si", "Si", "Si", "C", "C", "C", "C", "C", "C", "C", "C", "Si", "Si", "Si", "Si", "Si", "Si", "Au", "Au", "Au", "Au", "Au", "Au", "Au", "Cu", "Cu", "Au", "Au", "Cu", "Au", "Au", "Au", "Au", "Au", "Au", "Cu", "Cu", "Cu", "Au", "Au", "Au", "Au", "Au", "Au", "Au", "Au", "Au", "Cu", "Cu", "Cu", "Au", "Au", "Au"], "cartesian_positions_angstrom": [[-1.461, 9.781, -15.645], [0.173, 1.585, -15.468], [2.39, 3.053, -15.451], [-3.786, 8.445, -15.27], [0.016, 5.087, -15.185], [1.228, 7.892, -15.168], [2.632, 5.72, -15.056], [-1.4, 7.212, -15.001], [-1.499, 12.347, -14.99], [-3.681, 11.078, -14.975], [-1.57, 4.535, -12.825], [-1.543, 9.778, -12.829], [-3.116, 7.12, -12.827], [1.571, 4.422, -12.831], [3.034, 1.903, -12.835], [-4.548, 9.7, -12.818], [0.065, 7.008, -12.79], [-0.003, 1.812, -12.766], [-1.537, 9.769, -10.424], [-3.078, 7.105, -10.409], [-4.612, 9.774, -10.404], [3.078, 1.784, -10.408], [-1.538, 4.444, -10.4], [-0.002, 7.102, -10.394], [1.546, 4.439, -10.405], [0.0, 1.784, -10.393], [-1.539, 11.549, -9.776], [-3.074, 8.882, -9.77], [-0.001, 8.882, -9.771], [-1.543, 6.219, -9.761], [-4.612, 11.55, -9.765], [1.542, 6.215, -9.765], [0.001, 3.562, -9.763], [3.079, 3.556, -9.756], [-1.539, 11.547, -7.879], [-3.075, 8.883, -7.877], [-0.002, 8.884, -7.876], [-4.613, 11.549, -7.873], [-1.54, 6.22, -7.87], [1.54, 6.218, -7.87], [0.001, 3.558, -7.87], [3.077, 3.555, -7.868], [1.537, 7.996, -7.25], [0.0, 10.66, -7.254], [-3.076, 10.66, -7.251], [0.0, 5.332, -7.247], [-6.152, 10.658, -7.251], [-1.539, 7.996, -7.249], [1.538, 2.667, -7.247], [-1.537, 2.667, -7.247], [-4.614, 7.994, -5.356], [-3.075, 10.659, -5.354], [-3.076, 5.33, -5.353], [-1.538, 7.995, -5.353], [-1.537, 2.666, -5.351], [0.001, 5.331, -5.351], [0.002, -0.0, -5.354], [1.539, 2.665, -5.352], [-1.536, 11.546, -4.72], [1.539, 0.888, -4.72], [0.001, 8.882, -4.72], [-3.077, 8.883, -4.721], [1.539, 6.218, -4.719], [-1.538, 6.218, -4.72], [3.078, 3.553, -4.72], [0.001, 3.553, -4.719], [-1.538, 11.546, -2.831], [1.538, 0.888, -2.831], [0.0, 8.882, -2.831], [-3.077, 8.882, -2.831], [1.538, 6.217, -2.831], [-1.538, 6.217, -2.831], [3.077, 3.553, -2.831], [0.0, 3.553, -2.831], [-3.077, 12.434, -2.204], [0.0, 1.776, -2.204], [-1.538, 9.77, -2.204], [-4.615, 9.77, -2.204], [0.0, 7.105, -2.204], [-3.077, 7.105, -2.204], [1.538, 4.441, -2.204], [-1.538, 4.441, -2.204], [-3.077, 12.434, -0.317], [0.0, 1.776, -0.317], [-1.538, 9.77, -0.317], [-4.615, 9.77, -0.317], [0.0, 7.105, -0.317], [-3.077, 7.105, -0.317], [1.538, 4.441, -0.317], [-1.538, 4.441, -0.317], [-4.615, 7.993, 0.307], [-3.077, 10.658, 0.307], [-3.077, 5.329, 0.307], [-1.538, 7.993, 0.307], [-1.538, 2.664, 0.307], [0.0, 5.329, 0.307], [0.0, 0.0, 0.307], [1.538, 2.664, 0.307], [-4.615, 7.993, 2.2], [-3.077, 10.658, 2.2], [-3.077, 5.329, 2.2], [-1.538, 7.993, 2.2], [-1.538, 2.664, 2.2], [0.0, 5.329, 2.2], [0.0, 0.0, 2.2], [1.538, 2.664, 2.2], [-3.077, 12.434, 2.831], [0.0, 1.776, 2.831], [-1.538, 9.77, 2.831], [-4.615, 9.77, 2.831], [0.0, 7.105, 2.831], [-3.077, 7.105, 2.831], [1.538, 4.441, 2.831], [-1.538, 4.441, 2.831], [-3.072, 12.434, 4.714], [-0.003, 1.775, 4.719], [-1.535, 9.766, 4.723], [-4.617, 9.764, 4.71], [-0.01, 7.114, 4.727], [-3.076, 7.1, 4.726], [1.534, 4.435, 4.72], [-1.534, 4.442, 4.727], [-1.537, 11.54, 5.347], [1.541, 0.889, 5.316], [0.005, 8.888, 5.374], [-3.083, 8.881, 5.33], [1.533, 6.218, 5.333], [-1.538, 6.208, 5.368], [3.07, 3.554, 5.346], [0.003, 3.546, 5.379], [1.527, 6.22, 7.202], [-4.619, 11.528, 7.19], [-3.059, 8.873, 7.214], [-1.54, 11.556, 7.246], [3.091, 3.537, 7.245], [0.01, 3.534, 7.288], [-1.545, 6.236, 7.281], [-0.022, 8.883, 7.297], [-6.144, 10.661, 7.78], [-1.553, 7.998, 7.813], [-3.082, 10.65, 7.822], [3.053, 5.323, 7.857], [0.002, 5.323, 7.887], [1.534, 7.983, 7.893], [1.565, 2.632, 7.884], [-4.609, 8.013, 7.896], [2.71, 5.461, 9.704], [-3.386, 10.638, 9.689], [0.319, 5.438, 9.747], [1.542, 7.653, 9.761], [1.816, 2.229, 9.734], [-4.421, 8.385, 9.744], [-6.012, 10.627, 9.969], [-1.745, 8.17, 9.997], [0.02, 3.128, 11.078], [0.689, 9.256, 11.372], [-1.239, 5.795, 11.485], [-1.702, 10.743, 11.379], [2.695, 3.711, 11.564], [-1.563, 8.367, 12.627], [2.47, 1.317, 12.816], [2.632, 6.227, 13.146], [-5.838, 10.416, 12.821], [0.55, 4.716, 13.1], [-3.997, 8.542, 13.533], [-2.551, 6.129, 13.937], [0.295, 2.228, 13.97], [0.062, 7.026, 14.145], [-1.995, 10.527, 14.184], [2.571, 3.606, 14.487], [4.523, 2.189, 15.578], [2.121, 5.936, 15.738], [0.162, 9.546, 15.685], [2.09, 1.021, 15.7], [-0.134, 4.514, 15.66], [-2.098, 8.208, 15.676], [-1.97, 10.551, 17.187], [-4.28, 9.248, 17.133], [1.886, 3.409, 17.384], [-0.341, 1.948, 16.887], [0.03, 7.026, 17.117], [-2.286, 5.712, 16.982], [1.875, 1.011, 18.526], [-0.125, 4.73, 18.463], [-2.034, 8.04, 18.453], [4.24, 2.3, 18.511], [2.257, 6.005, 18.443], [0.266, 9.464, 18.503]]}, "structure_relaxed_in_r2scan": {"lattice_angstrom": [[4.615, 2.664, 0.0], [-6.153, 10.658, 0.0], [-1.646, -0.25, 35.63]], "species": ["Au", "Au", "Au", "Au", "Au", "Au", "Cu", "Cu", "Cu", "Cu", "Au", "Au", "Au", "Au", "Au", "Au", "Au", "Au", "Si", "Si", "Si", "Si", "Si", "Si", "Si", "Si", "C", "C", "C", "C", "C", "C", "C", "C", "Si", "Si", "Si", "Si", "Si", "Si", "Si", "Si", "C", "C", "C", "C", "C", "C", "C", "C", "Si", "Si", "Si", "Si", "Si", "Si", "Si", "Si", "C", "C", "C", "C", "C", "C", "C", "C", "Si", "Si", "Si", "Si", "Si", "Si", "Si", "Si", "C", "C", "C", "C", "C", "C", "C", "C", "Si", "Si", "Si", "Si", "Si", "Si", "Si", "Si", "C", "C", "C", "C", "C", "C", "C", "C", "Si", "Si", "Si", "Si", "Si", "Si", "Si", "Si", "C", "C", "C", "C", "C", "C", "C", "C", "Si", "Si", "Si", "Si", "Si", "Si", "Si", "Si", "C", "C", "C", "C", "C", "C", "C", "C", "Si", "Si", "Si", "Si", "Si", "Si", "Si", "Si", "C", "C", "C", "C", "C", "C", "C", "C", "Si", "Si", "Si", "Si", "Si", "Si", "Au", "Au", "Au", "Au", "Au", "Au", "Au", "Cu", "Cu", "Au", "Au", "Cu", "Au", "Au", "Au", "Au", "Au", "Au", "Cu", "Cu", "Cu", "Au", "Au", "Au", "Au", "Au", "Au", "Au", "Au", "Au", "Cu", "Cu", "Cu", "Au", "Au", "Au"], "cartesian_positions_angstrom": [[-1.584, 9.724, -15.799], [0.121, 1.354, -15.444], [2.263, 2.952, -15.418], [-3.859, 8.284, -15.212], [0.138, 5.28, -15.096], [1.481, 7.861, -15.119], [2.804, 5.631, -14.82], [-1.303, 7.389, -14.757], [-1.559, 12.193, -14.898], [-3.722, 10.947, -14.874], [-1.395, 4.631, -12.764], [-1.637, 9.75, -12.854], [-3.121, 7.025, -12.777], [1.562, 4.283, -12.77], [2.967, 1.817, -12.794], [-4.604, 9.581, -12.774], [0.316, 6.998, -12.732], [-0.138, 1.839, -12.752], [-1.544, 9.761, -10.443], [-3.077, 7.101, -10.393], [-4.625, 9.764, -10.399], [3.069, 1.773, -10.402], [-1.526, 4.443, -10.38], [0.01, 7.101, -10.386], [1.546, 4.428, -10.376], [-0.009, 1.778, -10.389], [-1.548, 11.535, -9.776], [-3.078, 8.878, -9.769], [-0.006, 8.88, -9.772], [-1.536, 6.221, -9.756], [-4.623, 11.541, -9.768], [1.553, 6.206, -9.759], [0.005, 3.553, -9.745], [3.078, 3.545, -9.744], [-1.543, 11.539, -7.882], [-3.077, 8.88, -7.878], [-0.005, 8.882, -7.878], [-4.617, 11.541, -7.874], [-1.537, 6.22, -7.866], [1.546, 6.212, -7.864], [0.002, 3.552, -7.858], [3.078, 3.546, -7.86], [1.537, 7.993, -7.25], [-0.001, 10.656, -7.251], [-3.079, 10.654, -7.249], [0.002, 5.33, -7.241], [-6.152, 10.651, -7.246], [-1.54, 7.994, -7.244], [1.538, 2.659, -7.24], [-1.535, 2.66, -7.236], [-4.615, 7.993, -5.356], [-3.077, 10.656, -5.354], [-3.078, 5.329, -5.353], [-1.538, 7.993, -5.352], [-1.538, 2.662, -5.346], [0.002, 5.33, -5.348], [0.002, -0.004, -5.352], [1.538, 2.662, -5.348], [-1.538, 11.543, -4.719], [1.538, 0.887, -4.718], [-0.0, 8.882, -4.72], [-3.076, 8.881, -4.719], [1.54, 6.218, -4.717], [-1.539, 6.216, -4.719], [3.078, 3.55, -4.717], [0.0, 3.552, -4.717], [-1.538, 11.546, -2.831], [1.538, 0.888, -2.831], [0.0, 8.882, -2.831], [-3.077, 8.882, -2.831], [1.538, 6.217, -2.831], [-1.538, 6.217, -2.831], [3.077, 3.553, -2.831], [0.0, 3.553, -2.831], [-3.077, 12.434, -2.204], [0.0, 1.776, -2.204], [-1.538, 9.77, -2.204], [-4.615, 9.77, -2.204], [0.0, 7.105, -2.204], [-3.077, 7.105, -2.204], [1.538, 4.441, -2.204], [-1.538, 4.441, -2.204], [-3.077, 12.434, -0.317], [0.0, 1.776, -0.317], [-1.538, 9.77, -0.317], [-4.615, 9.77, -0.317], [0.0, 7.105, -0.317], [-3.077, 7.105, -0.317], [1.538, 4.441, -0.317], [-1.538, 4.441, -0.317], [-4.615, 7.993, 0.307], [-3.077, 10.658, 0.307], [-3.077, 5.329, 0.307], [-1.538, 7.993, 0.307], [-1.538, 2.664, 0.307], [0.0, 5.329, 0.307], [0.0, 0.0, 0.307], [1.538, 2.664, 0.307], [-4.615, 7.993, 2.2], [-3.077, 10.658, 2.2], [-3.077, 5.329, 2.2], [-1.538, 7.993, 2.2], [-1.538, 2.664, 2.2], [0.0, 5.329, 2.2], [0.0, 0.0, 2.2], [1.538, 2.664, 2.2], [-3.077, 12.434, 2.831], [0.0, 1.776, 2.831], [-1.538, 9.77, 2.831], [-4.615, 9.77, 2.831], [0.0, 7.105, 2.831], [-3.077, 7.105, 2.831], [1.538, 4.441, 2.831], [-1.538, 4.441, 2.831], [-3.071, 12.432, 4.717], [-0.002, 1.775, 4.726], [-1.534, 9.758, 4.713], [-4.614, 9.755, 4.709], [-0.003, 7.111, 4.721], [-3.069, 7.1, 4.715], [1.535, 4.432, 4.727], [-1.528, 4.439, 4.724], [-1.536, 11.529, 5.332], [1.543, 0.881, 5.317], [0.012, 8.889, 5.352], [-3.075, 8.87, 5.333], [1.543, 6.216, 5.333], [-1.531, 6.207, 5.351], [3.07, 3.555, 5.363], [0.003, 3.542, 5.392], [1.549, 6.224, 7.198], [-4.614, 11.508, 7.185], [-3.042, 8.851, 7.223], [-1.542, 11.534, 7.216], [3.082, 3.532, 7.271], [0.017, 3.525, 7.315], [-1.522, 6.233, 7.251], [-0.011, 8.885, 7.251], [-6.15, 10.635, 7.767], [-1.518, 7.985, 7.818], [-3.071, 10.624, 7.798], [3.06, 5.329, 7.921], [0.029, 5.327, 7.853], [1.55, 8.005, 7.856], [1.562, 2.605, 7.914], [-4.609, 8.003, 7.874], [2.708, 5.418, 9.79], [-3.372, 10.581, 9.655], [0.298, 5.626, 9.687], [1.303, 7.832, 9.701], [1.829, 2.104, 9.721], [-4.558, 8.442, 9.705], [-6.18, 10.414, 9.909], [-1.155, 7.81, 10.018], [0.035, 2.339, 11.315], [1.096, 9.636, 11.33], [-1.359, 4.903, 11.183], [-1.695, 10.445, 11.362], [2.41, 3.563, 11.559], [-1.074, 8.24, 12.645], [2.597, 0.908, 13.063], [2.701, 5.91, 13.349], [-5.926, 10.242, 12.731], [0.453, 4.51, 13.083], [-3.525, 8.92, 13.366], [-2.284, 6.017, 13.639], [0.448, 1.944, 14.12], [0.347, 6.852, 14.286], [-1.315, 10.487, 14.234], [2.664, 3.392, 14.538], [4.79, 2.135, 15.553], [2.328, 5.676, 15.938], [0.501, 9.249, 15.659], [2.458, 0.873, 15.784], [0.036, 4.316, 15.675], [-1.879, 8.002, 15.526], [-1.701, 10.217, 17.176], [-4.085, 9.023, 16.955], [2.051, 3.3, 17.429], [-0.126, 1.748, 16.932], [0.284, 6.887, 17.144], [-2.026, 5.553, 16.969], [1.924, 0.842, 18.463], [0.13, 4.691, 18.529], [-1.741, 7.864, 18.438], [4.381, 1.996, 18.424], [2.542, 5.9, 18.576], [0.594, 9.336, 18.529]]}}, {"contact_face": "(111)", "contact_strains_percent": [-6.0, -6.0], "area_angstrom2": 24.6, "formula": "C24Au17Cu5Si26", "electron_barrier_eV": 1.7, "hole_barrier_eV": 1.21, "interface_energy_J_per_m2": 0.83, "rough_electron_barrier_at_the_opposite_face_eV": 1.4, "k_mesh": [6, 6, 1], "largest_force_eV_per_angstrom": 0.081, "relaxation_settled": true, "thickest_mixed_layer_angstrom": 0.0, "contact_atoms": 22, "contact_atoms_over_3.6_angstrom_from_the_semiconductors": 15, "structure_from_the_learned_potential": {"lattice_angstrom": [[4.615, 2.664, 0.0], [-4.615, 2.664, 0.0], [-3.232, -0.736, 36.475]], "species": ["Au", "Cu", "Au", "Au", "Au", "Au", "Au", "Si", "Si", "Si", "C", "C", "C", "Si", "Si", "Si", "C", "C", "C", "Si", "Si", "Si", "C", "C", "C", "Si", "Si", "Si", "C", "C", "C", "Si", "Si", "Si", "C", "C", "C", "Si", "Si", "Si", "C", "C", "C", "Si", "Si", "Si", "C", "C", "C", "Si", "Si", "Si", "C", "C", "C", "Si", "Si", "Au", "Au", "Cu", "Au", "Au", "Au", "Cu", "Cu", "Au", "Au", "Au", "Cu", "Au", "Au", "Au"], "cartesian_positions_angstrom": [[2.506, 1.216, -15.68], [-2.076, 1.226, -15.167], [0.23, 2.593, -15.653], [0.194, -0.086, -14.929], [1.617, 4.396, -12.75], [-0.013, 1.912, -12.842], [2.966, 1.735, -12.845], [-3.069, 1.775, -10.368], [0.001, 1.785, -10.42], [3.073, 1.776, -10.42], [-3.08, 3.558, -9.767], [-0.004, 3.558, -9.766], [3.087, 3.55, -9.765], [-3.077, 3.556, -7.872], [-0.002, 3.554, -7.872], [3.082, 3.551, -7.871], [-1.539, 2.664, -7.251], [1.54, 2.666, -7.251], [0.002, 5.329, -7.247], [-1.538, 2.665, -5.353], [0.001, 0.0, -5.352], [1.539, 2.666, -5.353], [1.539, 0.889, -4.721], [-1.538, 0.888, -4.721], [-0.0, 3.553, -4.72], [1.538, 0.888, -2.831], [-1.538, 0.888, -2.831], [0.0, 3.553, -2.831], [0.0, 1.776, -2.204], [1.538, 4.441, -2.204], [-1.538, 4.441, -2.204], [0.0, 1.776, -0.317], [1.538, 4.441, -0.317], [-1.538, 4.441, -0.317], [-1.538, 2.664, 0.307], [0.0, 0.0, 0.307], [1.538, 2.664, 0.307], [-1.538, 2.664, 2.2], [0.0, 0.0, 2.2], [1.538, 2.664, 2.2], [0.0, 1.776, 2.831], [1.538, 4.441, 2.831], [-1.538, 4.441, 2.831], [0.005, 1.773, 4.722], [1.536, 4.442, 4.723], [-1.537, 4.436, 4.72], [1.545, 0.89, 5.362], [-1.54, 0.887, 5.335], [-0.001, 3.545, 5.349], [3.087, 3.537, 7.22], [-0.007, 3.562, 7.247], [1.527, 0.88, 7.272], [-0.005, -0.004, 7.81], [-1.532, 2.651, 7.871], [1.535, 2.669, 7.867], [-1.621, 2.289, 9.725], [1.594, 3.046, 9.714], [-4.547, 2.63, 9.974], [-2.262, 4.027, 11.345], [0.006, 2.597, 11.376], [0.365, 4.959, 12.688], [-1.779, 1.249, 12.764], [0.837, 2.21, 13.957], [-1.488, 3.585, 13.942], [1.648, 1.777, 16.53], [-0.991, 0.413, 15.463], [-0.66, 3.039, 16.404], [-3.133, 2.027, 15.365], [-1.909, 1.172, 18.003], [0.488, 2.528, 18.953], [-4.194, 2.552, 17.993], [-1.85, 3.818, 18.93]]}, "structure_relaxed_in_r2scan": {"lattice_angstrom": [[4.615, 2.664, 0.0], [-4.615, 2.664, 0.0], [-3.236, -0.7, 36.382]], "species": ["Au", "Cu", "Au", "Au", "Au", "Au", "Au", "Si", "Si", "Si", "C", "C", "C", "Si", "Si", "Si", "C", "C", "C", "Si", "Si", "Si", "C", "C", "C", "Si", "Si", "Si", "C", "C", "C", "Si", "Si", "Si", "C", "C", "C", "Si", "Si", "Si", "C", "C", "C", "Si", "Si", "Si", "C", "C", "C", "Si", "Si", "Si", "C", "C", "C", "Si", "Si", "Au", "Au", "Cu", "Au", "Au", "Au", "Cu", "Cu", "Au", "Au", "Au", "Cu", "Au", "Au", "Au"], "cartesian_positions_angstrom": [[2.492, 1.211, -15.689], [-2.073, 1.217, -15.165], [0.221, 2.594, -15.646], [0.186, -0.087, -14.84], [1.7, 4.362, -12.722], [-0.002, 1.945, -12.803], [2.923, 1.71, -12.819], [-3.071, 1.778, -10.367], [-0.0, 1.787, -10.415], [3.068, 1.778, -10.423], [-3.082, 3.561, -9.768], [-0.007, 3.563, -9.772], [3.087, 3.551, -9.769], [-3.08, 3.56, -7.874], [-0.005, 3.559, -7.875], [3.082, 3.554, -7.874], [-1.54, 2.668, -7.252], [1.537, 2.671, -7.253], [0.001, 5.332, -7.246], [-1.539, 2.666, -5.354], [0.0, 0.002, -5.352], [1.538, 2.667, -5.354], [1.538, 0.891, -4.722], [-1.538, 0.89, -4.722], [-0.0, 3.554, -4.722], [1.538, 0.888, -2.831], [-1.538, 0.888, -2.831], [0.0, 3.553, -2.831], [0.0, 1.776, -2.204], [1.538, 4.441, -2.204], [-1.538, 4.441, -2.204], [0.0, 1.776, -0.317], [1.538, 4.441, -0.317], [-1.538, 4.441, -0.317], [-1.538, 2.664, 0.307], [0.0, 0.0, 0.307], [1.538, 2.664, 0.307], [-1.538, 2.664, 2.2], [0.0, 0.0, 2.2], [1.538, 2.664, 2.2], [0.0, 1.776, 2.831], [1.538, 4.441, 2.831], [-1.538, 4.441, 2.831], [0.003, 1.775, 4.723], [1.533, 4.445, 4.725], [-1.54, 4.438, 4.722], [1.542, 0.892, 5.365], [-1.543, 0.889, 5.332], [-0.004, 3.547, 5.351], [3.081, 3.542, 7.213], [-0.008, 3.556, 7.249], [1.53, 0.886, 7.276], [-0.01, -0.001, 7.805], [-1.534, 2.649, 7.876], [1.536, 2.673, 7.873], [-1.598, 2.264, 9.718], [1.595, 3.063, 9.712], [-4.575, 2.637, 9.953], [-2.276, 4.019, 11.354], [0.008, 2.625, 11.37], [0.385, 4.933, 12.687], [-1.741, 1.243, 12.768], [0.848, 2.208, 13.947], [-1.485, 3.578, 13.928], [1.659, 1.781, 16.502], [-0.978, 0.404, 15.431], [-0.649, 3.032, 16.372], [-3.116, 2.021, 15.351], [-1.923, 1.172, 17.944], [0.496, 2.538, 18.909], [-4.202, 2.571, 17.946], [-1.849, 3.819, 18.886]]}}], "notes_on_the_results": {"notes": ["the search could add or remove atoms at the chemical potentials given, as if from a reservoir, and the interface energy includes what that gained; had the two crystals been their only source, with pure elements left over, the same cells would give 1.54 J/m², or less if those elements reacted in turn", "in cell 3 the thin contact has sheared, changed its structure or lost its order, as most atoms in its middle have left its crystal's sites, and the interface energy includes what that gained"]}, "run_times": ["structure search with the learned potential PET-MAD, 3 runs (72 to 221 atoms): 313 to 1,062 s each on 16 vCPUs (AMD EPYC, Intel Xeon).", "r²SCAN relaxation in our DFT code, 3 runs (72 to 221 atoms): 85 to 1,355 s each on 16 vCPUs (AMD EPYC, Intel Xeon).", "r²SCAN single point in our DFT code (221 atoms): 1,989 s on 16 vCPUs (AMD EPYC).", "r²SCAN single point in our DFT code, 2 runs (72 to 188 atoms): 66 to 192 s each on 16 vCPUs (AMD EPYC)."]}